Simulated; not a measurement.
{"formula": "IrP4", "space_group": "P2_1/c", "property": "relaxed structure and formation energy", "method": {"name": "r²SCAN", "program": "dft", "known_error": "On compounds other than oxides and halides in our tests, it missed measured formation enthalpies by 0.06 eV per atom and volumes by 1.6% on average. Its competing phases and elements may have used any of our builds. Put on one zero, their energies agreed within 0.13 meV per atom in nine of ten, but about one magnetic run in fifty ended in another state."}, "notes": ["A learned potential took the relaxation's first steps, and DFT finished it. No distortion of lower symmetry was looked for, except any that an order of spins or orbitals brings, so the crystal may be unstable against one.", "The values with spin–orbit coupling rest on a further run, with no atom moved. All the others leave it out.", "The hull is built from a list of measured and predicted phases of these elements, in the same method. Most of those were relaxed by a learned potential and then loosely by DFT, which in a few left the potential's cell as it was.", "In our tests the cohesive energies of 22 transition metals missed by 0.4 eV per atom on average, and a compound carries its elements' errors in proportion.", "The states at the Fermi level are averaged over about 0.1 eV.", "A label such as P1 counts that element's sites, in the structure's order.", "The formation energy is relative to fcc Ir and black P (measured enthalpies usually start from red P or else from white P, which lies higher).", "Our list of phases has no other structure of this formula, so none was compared."], "values": {"formation_energy_eV_per_atom": -0.494, "energy_above_hull_meV_per_atom": 103, "cohesive_energy_eV_per_atom": 4.63, "band_gap_eV": 0.0, "states_at_fermi_level_per_eV_per_atom": 0.14, "unenhanced_sommerfeld_coefficient_mJ_per_K2_per_mol_of_atoms": 0.33, "density_g_per_cm3": 6.72, "volume_Å3_per_atom": 15.63, "magnetic_order": "none", "formation_energy_with_spin_orbit_eV_per_atom": -0.488, "band_gap_with_spin_orbit_eV": 0.0, "states_at_fermi_level_with_spin_orbit_per_eV_per_atom": 0.14, "dimensions_of_bonding": 3, "is_polar": false, "nearest_neighbours_Å": {"P–P": 2.21, "Ir–P": 2.38}, "neighbours": {"Ir": "6 P (2 at 2.38, 2 at 2.39 and 2 at 2.43 Å) [IrP₆ octahedron, angles 87 to 93°]", "P1": "2 P at 2.21 Å and 2 Ir at 2.38 and 2.39 Å", "P2": "3 P (2 at 2.21 and 1 at 2.33 Å) and 1 Ir at 2.43 Å"}, "lowest_mixture_of_other_formulas": [{"formula": "IrP3", "space_group": "Im-3", "share_of_atoms": 0.8, "formation_energy_eV_per_atom": -0.746, "structure_is_from": "the Materials Project"}, {"formula": "P", "share_of_atoms": 0.2}], "energy_above_that_mixture_meV_per_atom": 103}, "structure": {"cell": {"a": 4.864, "b": 4.815, "c": 6.808, "beta": 101.37}, "sites": [["Ir", "2a", 0, 0, 0], ["P", "4e", 0.2269, 0.183, 0.7494], ["P", "4e", 0.373, 0.6567, 0.0771]], "relaxed_in": "r²SCAN", "before_relaxation": {"source": "a calculated one from the Alexandria database", "space_group": "P2_1/c", "cell": {"a": 4.884, "b": 4.835, "c": 6.833, "beta": 101.27}, "sites": [["Ir", "2a", 0, 0, 0], ["P", "4e", 0.2273, 0.1838, 0.7494], ["P", "4e", 0.3726, 0.6562, 0.0759]]}}, "notes_on_the_results": {"notes": ["Through its 6 P, Ir shares corners with 4 Ir (Ir–P–Ir 122°).", "No moments survive from a start with parallel spins."]}, "run_times": {"relaxation_and_ground_state": ["The learned potential PET-MAD, first guess at the structure, which DFT may not use (10 atoms): 14 s on 4 vCPUs (Intel Xeon).", "r²SCAN single point, 2 runs (10 atoms): 7 s (60 k-points, spin-polarised) and 7 s (200 k-points, light settings) on 4 vCPUs (AMD EPYC).", "r²SCAN single point, 2 runs (10 atoms): 6 s (200 k-points, spin-polarised, light settings) and 8 s (560 k-points) on 16 vCPUs (AMD EPYC).", "r²SCAN relaxation (10 atoms, 240 k-points, 6 steps): 13 s on 16 vCPUs (AMD EPYC).", "r²SCAN single point with band energies (10 atoms, 280 k-points, bands at 426 k-points): 10 s on 16 vCPUs (AMD EPYC).", "r²SCAN single point with density of states (10 atoms, 120 k-points, 960-point k-mesh for the density of states): 6 s on 16 vCPUs (AMD EPYC).", "r²SCAN+SOC single point with density of states (10 atoms, 120 k-points, 960-point k-mesh for the density of states): 27 s on 16 vCPUs (AMD EPYC).", "Together these used 21 vCPU-minutes."]}}